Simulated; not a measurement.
{"formula": "Cs2Ca2US6", "space_group": "C2/m", "property": "Bader charges", "method": {"name": "r²SCAN+rVV10, with Bader's analysis of the density", "program": "our DFT code", "known_error": "In our tests on over 100 crystals, our DFT code's and VASP's mean charges of an element differed by 0.01 e in the median, and by about 0.3 e at most, in perchlorates, where our DFT code's match a calculation with all the electrons."}, "notes": ["A Bader charge is not an oxidation state: in a salt it's usually smaller, and in an alloy it also counts how the atoms share the space.", "Our own script averages the atoms' charges, and gives any maximum of the density on a bond between two like atoms of a non-metal or metalloid to those atoms.", "The values leave out spin–orbit coupling.", "The remaining notes are on the crystal's structure and ground state.", "The gap in r²SCAN+rVV10 is typically 20 to 30% too narrow, by our tests.", "With spin–orbit coupling a gap in r²SCAN+rVV10 is usually too narrow, so it needn't be nearer the real one than the gap without."], "structure": {"cell": {"a": 6.991, "b": 12.008, "c": 8.471, "beta": 107.08}, "sites": [["Cs", "4g", 0, 0.1742, 0], ["Ca", "4h", 0, 0.3339, 0.5], ["U", "2c", 0, 0, 0.5], ["S", "4i", 0.2394, 0, 0.3215], ["S", "8j", 0.2159, 0.1523, 0.6796]], "relaxed_in": "r²SCAN+rVV10", "starting_structure": "a calculated one from the Alexandria database"}, "values": {"mean_charges_e": {"Cs": 0.82, "Ca": 1.51, "U": 2.21, "S": -1.15}, "mean_basin_volumes_Å3": {"Cs": 37.4, "Ca": 13.5, "U": 17.3, "S": 33.9}}, "ground_state": {"method": "r²SCAN+rVV10", "program": "our DFT code", "energy_above_hull_meV_per_atom": 35, "magnetic_order": "none"}, "notes_on_the_results": {"notes": ["The basins leave out 5% of the cell, where the density is under 0.001 electrons per bohr³."]}, "run_times": {"this_property": ["Our DFT code, r²SCAN+rVV10 single point with Bader charges (11 atoms, 108 k-points): 11 s on 16 vCPUs (AMD EPYC)."]}}